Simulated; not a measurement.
{"formula": "TaMo8", "space_group": "I4/mmm", "property": "relaxed structure and formation energy", "method": {"name": "r²SCAN", "program": "dft", "known_error": "On alloys and other crystals with few anions or none in our tests, it missed measured formation enthalpies by 0.05 eV per atom and volumes by 1.5% on average. Its competing phases and elements may have used any of our builds. Put on one zero, their energies agreed within 0.13 meV per atom in nine of ten, but about one magnetic run in fifty ended in another state."}, "notes": ["A learned potential took the relaxation's first steps, and DFT finished it. No distortion of lower symmetry was looked for, except any that an order of spins or orbitals brings, so the crystal may be unstable against one.", "The values with spin–orbit coupling rest on a further run, with no atom moved. All the others leave it out.", "The hull is built from a list of measured and predicted phases of these elements, in the same method. Most of those were relaxed by a learned potential and then loosely by DFT, which in a few left the potential's cell as it was.", "In our tests the cohesive energies of 22 transition metals missed by 0.4 eV per atom on average, and a compound carries its elements' errors in proportion.", "The states at the Fermi level are averaged over about 0.1 eV.", "A label such as Mo1 counts that element's sites, in the structure's order.", "The formation energy is relative to bcc Ta and bcc Mo.", "Our list of phases has no other structure of this formula, so none was compared."], "structure": {"cell": {"a": 9.5, "c": 3.167}, "sites": [["Ta", "2a", 0, 0, 0], ["Mo", "8h", 0.331, 0.331, 0], ["Mo", "8i", 0.3343, 0, 0]], "relaxed_in": "r²SCAN", "before_relaxation": {"source": "a calculated one from the Alexandria database", "space_group": "I4/mmm", "cell": {"a": 9.544, "c": 3.174}, "sites": [["Ta", "2a", 0, 0, 0], ["Mo", "8h", 0.3313, 0.3313, 0], ["Mo", "8i", 0.3344, 0, 0]]}}, "values": {"formation_energy_eV_per_atom": -0.061, "energy_above_hull_meV_per_atom": 3, "cohesive_energy_eV_per_atom": 5.95, "band_gap_eV": 0.0, "states_at_fermi_level_per_eV_per_atom": 0.44, "unenhanced_sommerfeld_coefficient_mJ_per_K2_per_mol_of_atoms": 1.05, "density_g_per_cm3": 11.02, "volume_Å3_per_atom": 15.88, "magnetic_order": "none", "formation_energy_with_spin_orbit_eV_per_atom": -0.063, "band_gap_with_spin_orbit_eV": 0.0, "states_at_fermi_level_with_spin_orbit_per_eV_per_atom": 0.44, "dimensions_of_bonding": 3, "is_polar": false, "nearest_neighbours_Å": {"Mo–Mo": 2.69, "Ta–Mo": 2.77}, "neighbours": {"Ta": "12 Mo (8 at 2.77 and 4 at 3.18 Å) and 2 Ta at 3.17 Å", "Mo1": "12 Mo (6 at 2.69 to 2.75 and 6 at 3.14 to 3.21 Å) and 2 Ta at 2.77 Å", "Mo2": "13 Mo (8 at 2.73 to 2.75 and 5 at 3.14 to 3.17 Å) and 1 Ta at 3.18 Å"}, "lowest_mixture_of_other_formulas": [{"formula": "Ta3Mo17", "space_group": "C2/m", "share_of_atoms": 0.556, "formation_energy_eV_per_atom": -0.086, "structure_is_from": "our own calculations"}, {"formula": "TaMo15", "space_group": "Pm-3m", "share_of_atoms": 0.444, "formation_energy_eV_per_atom": -0.037, "structure_is_by_analogy": true}], "energy_above_that_mixture_meV_per_atom": 3}, "notes_on_the_results": {"notes": ["The relaxed crystal is itself among the listed phases, one from Alexandria.", "No lower state came from starting with parallel spins."]}, "run_times": {"relaxation_and_ground_state": ["The learned potential PET-MAD, first guess at the structure, which DFT may not use (9 atoms): 13 s on 4 vCPUs (Intel Xeon).", "r²SCAN single point, 5 runs (9 atoms): from 5 s (81 k-points, spin-polarised) to 10 s (375 k-points, light settings) on 4 vCPUs, summing to 38 s.", "r²SCAN relaxation (9 atoms, 375 k-points, 5 steps): 7 s on 16 vCPUs (AMD EPYC).", "r²SCAN single point with band energies (9 atoms, 375 k-points, bands at 159 k-points): 26 s on 4 vCPUs (Intel Xeon 6975P-C).", "r²SCAN single point with density of states (9 atoms, 135 k-points, 1,080-point k-mesh for the density of states): 13 s on 4 vCPUs (Intel Xeon 6975P-C).", "r²SCAN+SOC single point with density of states (9 atoms, 135 k-points, 1,080-point k-mesh for the density of states): 34 s on 4 vCPUs (Intel Xeon 6975P-C).", "Together these used 10 vCPU-minutes."]}}